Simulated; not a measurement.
{"formula": "Sc2TiSi2", "space_group": "P4/mbm", "property": "relaxed structure and formation energy", "method": {"name": "r²SCAN", "program": "dft", "known_error": "On alloys and other crystals with few anions or none in our tests, it missed measured formation enthalpies by 0.05 eV per atom and volumes by 1.5% on average. Its competing phases and elements may have used any of our builds. Put on one zero, their energies agreed within 0.13 meV per atom in nine of ten, but about one magnetic run in fifty ended in another state."}, "notes": ["A learned potential took the relaxation's first steps, and DFT finished it. No distortion of lower symmetry was looked for, except any that an order of spins or orbitals brings, so the crystal may be unstable against one.", "The hull is built from a list of measured and predicted phases of these elements, in the same method. Most of those were relaxed by a learned potential and then loosely by DFT, which in a few left the potential's cell as it was.", "In our tests the cohesive energies of 22 transition metals missed by 0.4 eV per atom on average, and a compound carries its elements' errors in proportion.", "The states at the Fermi level are averaged over about 0.1 eV.", "The formation energy is relative to hcp Sc (ferromagnetic in r²SCAN, unlike the real metal; the moments lower that metal by about 40 meV per Sc atom), ω-Ti (lower in r²SCAN than its usual form) and diamond Si.", "Our list of phases has no other structure of this formula, so none was compared.", "r²SCAN can give a metal moments that are too large, or that the real one lacks, and can choose the wrong order."], "values": {"formation_energy_eV_per_atom": -0.769, "energy_above_hull_meV_per_atom": 62, "cohesive_energy_eV_per_atom": 5.18, "band_gap_eV": 0.0, "states_at_fermi_level_per_eV_per_atom": 0.42, "unenhanced_sommerfeld_coefficient_mJ_per_K2_per_mol_of_atoms": 0.99, "density_g_per_cm3": 3.54, "volume_Å3_per_atom": 18.21, "magnetic_order": "antiferromagnetic", "kind_of_order_is_decided_in_this_method": true, "net_moment_μB_per_formula_unit": 0.0, "dimensions_of_bonding": 3, "is_polar": false, "nearest_neighbours_Å": {"Si–Si": 2.38, "Ti–Si": 2.7, "Sc–Si": 2.74}, "neighbours": {"Sc": "6 Si (2 at 2.74 and 4 at 2.86 Å), 4 Ti at 3.18 Å and 5 Sc (1 at 3.41 and 4 at 3.55 Å)", "Ti": "4 Si at 2.70 Å and 8 Sc at 3.18 Å [distorted cuboctahedron]", "Si": "1 Si at 2.38 Å, 2 Ti at 2.70 Å and 6 Sc (2 at 2.74 and 4 at 2.86 Å)"}, "shortest_distances_of_other_pairs_Å": {"Ti–Ti": 3.91}, "lowest_mixture_of_other_formulas": [{"formula": "Sc5Si3", "space_group": "P6_3/mcm", "share_of_atoms": 0.512, "formation_energy_eV_per_atom": -0.81, "structure_is_from": "the Materials Project"}, {"formula": "Sc2Ti3Si4", "space_group": "P2_1/c", "share_of_atoms": 0.36, "formation_energy_eV_per_atom": -0.87, "structure_is_from": "Alexandria"}, {"formula": "Ti5Si3", "space_group": "P6_3/mcm", "share_of_atoms": 0.128, "formation_energy_eV_per_atom": -0.802, "structure_is_from": "the Materials Project"}], "energy_above_that_mixture_meV_per_atom": 62}, "structure": {"cell": {"a": 6.82, "c": 3.915}, "sites": [["Sc", "4g", 0.177, 0.677, 0], ["Ti", "2b", 0, 0, 0.5], ["Si", "4h", 0.3764, 0.8764, 0.5]], "relaxed_in": "r²SCAN", "before_relaxation": {"source": "a calculated one from the Alexandria database", "space_group": "P4/mbm", "cell": {"a": 6.811, "c": 3.893}, "sites": [["Sc", "4g", 0.1749, 0.6749, 0], ["Ti", "2b", 0, 0, 0.5], ["Si", "4h", 0.3732, 0.8732, 0.5]]}}, "run_times": {"relaxation_and_ground_state": ["The learned potential PET-MAD, first guess at the structure, which DFT may not use (10 atoms): 13 s on 4 vCPUs (Intel Xeon).", "r²SCAN single point, 7 runs (10 atoms): from 6 s (224 k-points, light settings) to 22 s (450 k-points, spin-polarised) on 4 vCPUs, summing to 1.9 min.", "r²SCAN single point, 7 runs (20 atoms, spin-polarised): from 13 s to 36 s (both of those: 112 k-points, light settings) on 16 vCPUs, summing to 2.9 min.", "r²SCAN relaxation, 2 runs (spin-polarised): 12 s (10 atoms, 216 k-points, 4 steps) and 15 s (20 atoms, 108 k-points, 5 steps) on 16 vCPUs (AMD EPYC).", "r²SCAN single point with band energies (20 atoms, 250 k-points, bands at 88 k-points, spin-polarised): 26 s on 16 vCPUs (AMD EPYC).", "Together these used 69 vCPU-minutes."]}}